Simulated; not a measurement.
{"formula": "Nd(IO3)3", "space_group": "P2_1/c", "property": "band gap", "method": {"name": "HSE06, without phonons or spin–orbit coupling, but for the values that name the coupling", "program": "our DFT code", "known_error": "In our tests on crystals other than halides to which it gave 4 to 6 eV, HSE06 missed 14 measured band gaps by 0.4 eV on average, nearly always too narrow, and 28 edges of absorption by as much, either way."}, "notes": ["Real 4f levels can lie within the gap, and absorb light below it.", "The remaining notes are on the crystal's structure and ground state.", "Nd is calculated as trivalent, with its 4f electrons held in the core, so their moment and levels are left out. Its PAW file is pslibrary's, regenerated with an added f projector that was set by agreement with VASP.", "The ground state's values with spin–orbit coupling are our DFT code's without it, plus the changes that VASP finds in r²SCAN, since our DFT code can't add it with our PAW files that hold 4f electrons in the core."], "structure": {"cell": {"a": 8.866, "b": 5.947, "c": 16.839, "beta": 114.56}, "sites": [["Nd", "4e", 0.1396, 0.2313, 0.0996], ["I", "4e", 0.0703, 0.1863, 0.3507], ["I", "4e", 0.3591, 0.6393, 0.5225], ["I", "4e", 0.4168, 0.5916, 0.801], ["O", "4e", 0.0609, 0.0528, 0.703], ["O", "4e", 0.0931, 0.0894, 0.458], ["O", "4e", 0.0952, 0.609, 0.67], ["O", "4e", 0.1349, 0.5975, 0.4911], ["O", "4e", 0.3338, 0.5892, 0.8829], ["O", "4e", 0.3428, 0.1834, 0.2548], ["O", "4e", 0.3595, 0.0859, 0.9471], ["O", "4e", 0.3702, 0.5003, 0.1329], ["O", "4e", 0.4028, 0.0304, 0.1194]], "relaxed_in": "r²SCAN", "starting_structure": "a calculated one from the Materials Project"}, "values": {"band_gap_eV": 4.91, "gap_type": "direct", "valence_top_at": "Γ", "conduction_bottom_at": "Γ", "least_direct_gap_eV": 4.91, "band_gap_with_spin_orbit_eV": 4.82, "least_direct_gap_with_spin_orbit_eV": 4.82}, "ground_state": {"method": "r²SCAN", "program": "our DFT code", "energy_above_hull_meV_per_atom": 0, "band_gap_eV": 3.94, "band_gap_with_spin_orbit_eV": 3.85, "magnetic_order_without_4f_moments": "none"}, "notes_on_the_results": {"notes": ["The gap with spin–orbit coupling is HSE06's, less the 0.09 eV that the coupling takes from the gap in VASP's r²SCAN on this structure. That is only an estimate. The least direct gap with it is estimated in the same way. The coupling can't be added in our DFT code, since our PAW files with 4f electrons in the core are only scalar-relativistic."]}, "run_times": {"this_property": ["Our DFT code, HSE06 single point with band energies (52 atoms, 8 k-points, bands at 6 k-points): 6.4 min on 32 vCPUs (AMD EPYC)."]}}